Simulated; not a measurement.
{"formula": "KNa2YSi6O15", "space_group": "Imma", "property": "point defect", "of": {"defect": "O vacancy", "site": ["O", "8h", 0, 0.1202, 0.408]}, "method": {"name": "DD-RSH-CAM supercell at one k-point, with the atoms held where r²SCAN left them after a search in PBEsol, and corrected for its size", "program": "VASP 6.6.1, with our DFT code for the band gap and the permittivities, and pydefect 0.10.1 for the correction", "known_error": "Seven anion vacancies' levels were 0.2 eV from measured ones on average."}, "notes": ["Charges from +2 to 0 were calculated, in a supercell of 100 atoms whose images lie 10.1 Å apart. There, at one mean-value k-point, away from Γ, VASP relaxed ten defect structures with PBEsol, and then, with r²SCAN, the best at each charge that the defect held. A relaxation stops, often at its first step in the second functional, once it is predicted to gain under 4 meV more in the first or 8 meV in the second, and that gain is counted. One that runs out of steps may have up to 50 meV left. The size correction (after Kumagai and Oba) uses a static permittivity of 5.8 to 7.6 by axis. Of three sites it is on the one that is lowest at a charge of +2, by 1.85 and 2.65 eV in PBEsol. Its other charges were started only there, and on another site its levels may differ. Of the six sites that O has, only three were calculated.", "Only the nearest neighbours are listed, so longer bonds may be left out.", "In our tests on nine oxides of Zn, Cd or main-group metals, DD-RSH-CAM's gap was always wider than the measured one, by 0.7 eV on average. So this gap may be too wide, and levels may lie nearer one edge or both than is given.", "The remaining notes are on the crystal's structure and ground state.", "The gap in r²SCAN is typically 20 to 30% too narrow, by our tests."], "caution": "Some of these results are doubtful; see the notes after them.", "structure": {"cell": {"a": 8.567, "b": 14.973, "c": 10.611}, "sites": [["K", "4e", 0, 0.25, 0.1803], ["Na", "8g", 0.25, 0.508, 0.25], ["Y", "4a", 0, 0, 0], ["Si", "8h", 0, 0.15, 0.7154], ["Si", "16j", 0.1722, 0.1456, 0.4686], ["O", "4e", 0, 0.25, 0.7749], ["O", "8h", 0, 0.0724, 0.8163], ["O", "8h", 0, 0.1202, 0.408], ["O", "8i", 0.2043, 0.25, 0.429], ["O", "16j", 0.1526, 0.1391, 0.6218], ["O", "16j", 0.1906, 0.0862, 0.0847]], "relaxed_in": "r²SCAN", "starting_structure": "a calculated one from the Materials Project"}, "values": {"host_band_gap_eV": 9.59, "stable_charges": [2, 0], "further_charges_may_be_stable": true, "transition_levels": [{"charges": "+2/0", "above_valence_band_eV": 5.84, "below_conduction_band_eV": 3.75}]}, "ground_state": {"method": "r²SCAN", "program": "our DFT code", "energy_above_hull_meV_per_atom": 0, "magnetic_order": "none"}, "notes_on_the_results": {"notes": ["VASP then ran DD-RSH-CAM on three of the defect's structures and on the perfect cell, with the atoms held. Those are the states that were stable in r²SCAN or might become so, and the hybrid hasn't tested any other charge. The valence-band top is the perfect cell's highest level, moved by r²SCAN's step from its k-point to the true top, and the gap of 9.6 eV is DD-RSH-CAM's by our DFT code. DD-RSH-CAM's share of exact exchange falls from 100% at short range to 41% at long range, which is the inverse of the crystal's electronic permittivity, and is half way between at 0.4 Å.", "As the Fermi level rises through the gap, the defect's charge goes from +2 to 0. (+2/0) lies 5.84 eV above the valence-band top and 3.75 eV below the conduction-band bottom. It takes more than one electron at once (negative U), and there the charge +1 lies 2.03 eV higher. No negative state was found to be stable in the gap.", "Counting from the valence-band top, the study from r²SCAN's energies, in HSE06's gap of 6.7 eV, has (+2/0) at 3.41 eV. That puts (+2/0) 3.30 eV below HSE06's conduction-band bottom.", "At a charge of +2, one Si atom nearby moves 1.3 Å away from the site, and then has 4 O at 1.57 to 1.74 Å, while one other Si atom moves 1.3 Å away from the site. At a charge of 0, its 2 nearest Si (at first 1.65 Å away) move about 0.2 Å inwards.", "At a charge of 0, DD-RSH-CAM leaves a force of 0.9 eV/Å, net of any in the perfect cell, on an atom, so that state might gain up to some tenths of an eV by relaxing.", "No run was made at a negative charge, since the search stops where PBEsol shows no level of the defect's own for more electrons, so such a state isn't ruled out."]}, "run_times": {"this_property": ["Our DFT code, r²SCAN DFPT permittivity and Born charges with their ground state (50 atoms, 16 k-points, further k-points of its own for the field's response): 48 s on 16 vCPUs (Intel Xeon).", "Our DFT code, RPA@r²SCAN dielectric matrix at one q-point with its ground state (50 atoms, 1 k-point, 2,839 empty bands, 100 eV screening cutoff): 2.4 min on 16 vCPUs (Intel Xeon).", "Our DFT code, DD-RSH-CAM single point (50 atoms, 16 k-points): 98 s on 32 vCPUs (AMD EPYC).", "Our DFT code, DD-RSH-CAM's screened stand-in single point with band energies (50 atoms, 16 k-points, bands at 2 k-points): 4.2 min on 32 vCPUs (Intel Xeon).", "Our DFT code, r²SCAN single point (50 atoms, 16 k-points): 23 s on 4 vCPUs (AMD EPYC).", "Our DFT code, HSE06 single point with band energies (50 atoms, 16 k-points, bands at 2 k-points): 3.1 min on 32 vCPUs (AMD EPYC).", "Our DFT code, r²SCAN single point with band energies (50 atoms, 36 k-points, bands at 4 k-points): 26 s on 16 vCPUs (AMD EPYC).", "Our DFT code, r²SCAN DFPT Γ-point phonons, permittivity and Born charges with their ground state (50 atoms, 16 k-points, further k-points of its own for the field's response): 2.2 min on 16 vCPUs (AMD EPYC).", "pydefect, finite-size charge corrections, 10 runs: 2 to 3 s each on 4 vCPUs, summing to 23 s.", "Its runs, timed or not, include those on the perfect crystal, and the semilocal search for the defect's structures."]}}